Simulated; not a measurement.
{"series": "Sb on Se in ZnSe", "what_changes": "the dopant's concentration, and with it the shape of its ordered array", "about": "These values are gathered from the members' own records, and the series may have further members that aren't given here. A pair of members is compared in the methods that have both. The methods disagree on it if two put it in opposite orders, each by more than any stated margin, and it's otherwise too close to tell if one is within that margin. Signs are counted likewise. A percentage is null where the mean size is within the margin. Agreement between methods doesn't show that they're right.", "quantities": [{"quantity": "the lattice's mean linear strain over the dopants' density, in Å³", "methods_and_checks": ["r²SCAN in VASP 6.6.1 (our patched build): the stress of an ordered supercell, relaxed at the undoped lattice, over the host's stiffness. Against measured lattices, for 17 dopants in Si, Ge, diamond, GaAs, GaSb and two oxides, the median error in the strain over the dopants' density was 0.25 Å³, or 9%, with every sign right, which passed our check. In those oxides, Nb's in SrTiO₃ was 1% too large, and Sn's in In₂O₃ 37% too small. It has no layered host."], "members": [{"member": "1.56% of the Se sites (3.4×10²⁰ cm⁻³)", "note": "It lowers its site's symmetry to the point group 3m. Another site or form lies close, and the other methods might prefer it. In r²SCAN, TASK and LAK it has a moment. In r²SCAN, TASK and LAK a band edge isn't well defined.", "r²SCAN": 4.03}, {"member": "3.12% of the Se sites (6.9×10²⁰ cm⁻³)", "note": "Another site or form lies close, and the other methods might prefer it. In r²SCAN, TASK and LAK it has a moment. In r²SCAN, TASK and LAK its carriers are neither clearly free nor clearly bound. In r²SCAN, TASK and LAK a band edge isn't well defined.", "r²SCAN": 3.8}, {"member": "6.25% of the Se sites (1.4×10²¹ cm⁻³)", "note": "In HSE06 and LAK it has a moment. In HSE06, r²SCAN, TASK and LAK its carriers are neither clearly free nor clearly bound. In HSE06, r²SCAN, TASK and LAK a band edge isn't well defined.", "r²SCAN": 3.55}]}]}